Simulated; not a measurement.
{"formula": "MnSnF4", "space_group": "P-1", "property": "surface energy and band edges", "of": {"face": "(0 0 1)", "termination": "Sn, with 2 F at 0.78 Å beneath it as cut"}, "method": {"name": "r²SCAN+U (U = 1.7 eV on Mn) on a slab, with HSE06 for the band edges that are marked so", "program": "dft", "known_error": "Magnets with a gap are untested, and on ten faces of other crystals ionisation energies were on average 0.8 eV too low in r²SCAN and 0.4 eV off in HSE06, and up to 1.7 and 1.1 too low. No slab in those tests had a U."}, "notes": ["The slab was started in the crystal's magnetic order, and no other was tried at the face.", "The moments are sizes, for each element's outermost atoms, however deep those lie. Each is within a sphere whose radius is about 0.4 of its atom's shortest bond, so a change in that bond at the face changes the value by that alone.", "The cut breaks 6.9 Sn–F (2.38 Å) bonds per nm², besides 6.9 Sn–F (2.71 Å) contacts, for the two new faces together.", "With a U, the d or f electrons at a face may have several states, and no other was sought.", "The slab is bare and stoichiometric. A learned potential (PET-OMat) chose its cut and starting positions, from which r²SCAN+U relaxed it, with its middle held. A reconstruction may have been missed.", "The values leave out spin–orbit coupling.", "The remaining notes are on the crystal's structure and ground state.", "In our tests on five chlorides and bromides, the gap in r²SCAN with a U was up to 1.5 eV too narrow. We have tested no fluoride, whose gap may be several eV too narrow.", "r²SCAN+U can choose the wrong magnetic order, or give one to a crystal that really has none."], "values": {"surface_energy_J_per_m2": 0.16, "ionisation_energy_eV": 5.77, "electron_affinity_eV": 2.36, "ionisation_energy_hse06_eV": 6.29, "electron_affinity_hse06_eV": 1.99, "gap_at_face_eV": 3.41, "tensile_surface_stress_averaged_over_directions_N_per_m": -0.3, "outer_atoms_move_out_from_slab_middle_A": {"Sn": -0.23}, "moment_within_spheres_of_topmost_atoms_μB": {"Mn": 4.22}, "their_moment_within_spheres_in_the_crystal_μB": {"Mn": 4.23}}, "structure": {"cell": {"a": 5.192, "b": 5.552, "c": 6.847, "alpha": 71.22, "beta": 70.49, "gamma": 89.35}, "sites": [["Mn", "1a", 0, 0, 0], ["Mn", "1e", 0.5, 0.5, 0], ["Sn", "2i", 0.2253, 0.7336, 0.5615], ["F", "2i", 0.0246, 0.9883, 0.3095], ["F", "2i", 0.173, 0.4597, 0.3108], ["F", "2i", 0.2303, 0.3664, 0.8691], ["F", "2i", 0.3569, 0.8411, 0.8656]], "relaxed_in": "r²SCAN+U (U = 1.7 eV on Mn)", "starting_structure": "a calculated one from the Alexandria database", "slab": {"atoms": 48, "thickness_A": 24.3, "surface_cell": {"a": 5.19, "b": 5.55, "gamma": 89.3}}}, "ground_state": {"method": "r²SCAN+U", "program": "dft", "energy_above_hull_meV_per_atom": 18, "magnetic_order": "antiferromagnetic"}, "run_times": {"this_property": ["The learned potential PET-OMat, first guess at the structure, which DFT may not use (24 atoms): 13 s on 4 vCPUs (AMD EPYC).", "The learned potential PET-OMat, screening and relaxations of candidate slabs, 4 runs: from 3.2 min (at most 96 atoms, 1 face) to 8.7 min (at most 96 atoms, 13 faces) on 16 vCPUs (AMD EPYC), summing to 22 min.", "r²SCAN+U relaxation in a fixed cell, 7 runs (spin-polarised, cell with vacuum): from 26 s (24 atoms, 12 k-points, 6 steps) to 3.2 min (144 atoms, 6 k-points, 7 steps) on 16 vCPUs (AMD EPYC), summing to 13 min.", "r²SCAN+U single point, 13 runs (spin-polarised): from 9 s (24 atoms, 42 k-points) to 3.0 min (144 atoms, 6 k-points, cell with vacuum) on 16 vCPUs (AMD EPYC), summing to 10 min.", "r²SCAN+U single point with band energies, 5 runs (spin-polarised): from 7 s (24 atoms, 16 k-points, bands at 1 k-point) to 6.0 min (144 atoms, 6 k-points, bands at 17 k-points, cell with vacuum) on 16 vCPUs (AMD EPYC), summing to 13 min.", "HSE06 single point with band energies (24 atoms, 16 k-points, bands at 3 k-points, spin-polarised): 41 s on 16 vCPUs (AMD EPYC).", "HSE06 single point, 3 runs (spin-polarised, cell with vacuum): from 61 s (24 atoms, 9 k-points) to 3.8 min (96 atoms, 2 k-points) on 16 vCPUs (AMD EPYC), summing to 7.3 min.", "Together these used 17 vCPU-hours.", "These runs were for 4 cuts of its faces together."]}}